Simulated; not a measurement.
{"property": "formation energy and charge levels of a defect in a 2D semiconductor or insulator", "host": "monolayer SnS₂ (1T)", "formula": "SnS2", "defect": "Pd on a site of Sn", "symbol": "Pd_Sn", "series": ["Atoms on a site of Sn, in monolayer SnS₂, with what is put in changing", "Monolayers with Pd on the site of a cation, with the host changing"], "method": "Plane-wave PAW DFT in our DFT code, on a free-standing monolayer that repeats only in its plane, with no symmetry and no vibrations. r²SCAN+rVV10 made 74 rough relaxations in a cell of 36 sites at one k-point, from different sites, remade bonds, random moves and net spins, and from the lowest neutral shapes among 120 relaxations in a learned potential. The search had no starts from the learned potential PET-MAD. In 3,051 other cases its starts gave a neutral form over 0.1 eV (4% of a typical gap) below the other first starts' in 1.0%, and such a form of another defect in 2.4%. That test covered only neutral states. r²SCAN+rVV10 relaxed the lowest few at each charge in the main cell of 108 sites at Γ, and HSE06, which has no dispersion here, relaxed the lowest few of those, and each charge's shape at the next. r²SCAN+rVV10 also tried HSE06's lowest. rev-vdW-DF2 relaxed only r²SCAN+rVV10's lowest, or failing that HSE06's. Each of these three functionals has its own lattice, which is held. Forces were brought under 0.025 eV/Å. The charges from −2 to +2 were tried. The screened hybrid is a single point on HSE06's structure. It is r²SCAN with a share of exact exchange that follows the sheet's calculated screening, from 13% at short range to 100% at long range. Spin–orbit coupling is only in the values that name it, which are single points with any moment along the normal. Each listed charge's lowest state in the main cell was tested by our DFT code's search for lower electronic states. A charged cell is corrected to a lone defect by our own form of the dielectric-slab correction (after Komsa and others, Phys. Rev. X 4, 031044), with r²SCAN+rVV10's static polarisabilities and the far atoms' potentials. The large cell has 192 sites.", "lab_check_and_known_error": "This kind missed its lab check for levels, sites and ionisation energies, and passed it for the type of doping. The levels were measured by tunnelling in Mo and W dichalcogenides on substrates, while these sheets are free, and are themselves uncertain by 0.1 to 0.35 eV. With spin–orbit shifts added, HSE06's one-electron levels missed 21 measured depths by 0.30 eV on average (14% of the gap, against a mark of 10%), mostly by being shallower, and ordered 87% of clearly different pairs rightly. Its charge transition levels missed 12 by 0.29 eV (15%), the screened hybrid's by 0.27 (14%), and both ordered only 55% rightly. HSE06 had the measured type of doping in 24 of 26 cases, and the site, shape or spin in 10 of 14, some of them measured on thicker crystals, and two hosts' ionisation energies missed by 3% on average. Before doubtful measurements were set aside those were 25 of 29, 10 of 15 and, for three hosts, 6%. No formation energy was checked against a measurement. In r²SCAN+rVV10, and mostly in Mo and W dichalcogenides, a cell about twice as large moved formation energies and levels by 0.02 eV on average (under 1% of the mean energy or gap), though a shallow carrier's can move by 0.2. In that functional VASP repeated 49 formation energies to 0.02 eV on average (0.7% of their mean size), and 99 levels to under 0.01 eV (0.3% of the gap). In 59 cases from across this kind, a search with three times the starts found an HSE06 state that was over 0.1 eV lower (4% of a typical gap) at 10 of 195 charges, by up to 0.85 eV, though at none in a Mo or W dichalcogenide.", "definitions": "A defect counts as named while its guests stay near their sites and no other atom leaves its own by most of a bond. Other defects of the same atoms, such as swaps, weren't searched in full. Charge transition levels are thermodynamic, between the lowest shapes and spins found at each charge, and include the weakly screened energy of charging a sheet in vacuum. Of the band gaps, only the screened hybrid's and G₀W₀'s have that energy too, so a level just beyond another method's edge (a negative depth) can be inside a free sheet's gap. The screened hybrid's depths can be a few tenths of an eV too large, as its gap is mostly wider than G₀W₀'s and lacks spin–orbit coupling. A substrate or a dielectric would narrow the gap, and make donors and acceptors shallower. A carrier spreads over the cell if its mean weight on the outer half of the atoms is over 60% of that on all. A charge that is only such a carrier isn't counted, and a method that doesn't hold a charge has no value for its levels. A defect that is positive at mid-gap acts as a donor, and one that is negative as an acceptor, while a neutral one may still be a deep trap. There two charges are given where a level lies within 0.1 eV, and a neutral defect's spread carrier counts as given up. The screening length is 2π times the in-plane polarisability. One-electron levels are Kohn–Sham eigenvalues above that method's valence band, aligned by the far atoms with no charge correction. They're among the ten bands on either side of the last filled one, less those that spread over the cell. Without spin or spin–orbit coupling each holds two electrons. HSE06's solid reservoirs have r²SCAN+rVV10's cells, which are scaled to its own minimum unless they hold layers, chains or molecules. In a limit that is rich in one of the host's elements, the monolayer sets the other's, and no further compound is considered. A method in which the monolayer is unstable against its elements has no such limits. Heights count from the bent sheet, and nearest atoms are in Å from the defect's middle, with z along the normal. Moments are Hirshfeld's. A small v is a vacancy.", "notes": ["HSE06 suits metals poorly, so its formation energies that rest on metallic Pd are less sure, though the levels don't rest on that. In HSE06, r²SCAN+rVV10 and rev-vdW-DF2 that metal has a cohesion of about 3.0, 4.4 and 4.0 eV an atom.", "In HSE06 and the screened hybrid the charge +2 is stable over less than 0.15 eV, which is within the method's error."], "host_values": {"lattice_constants_Å": {"HSE06": [3.66], "r²SCAN+rVV10": [3.655], "rev-vdW-DF2": [3.683]}, "bonds_in_HSE06_Å": {"Sn–S": [2.56]}, "band_gap_eV": {"HSE06": 2.52, "screened hybrid": 3.58, "r²SCAN+rVV10": 1.95, "rev-vdW-DF2": 1.48, "r²SCAN+rVV10 with spin–orbit coupling": 1.96, "G₀W₀ from r²SCAN, on HSE06's structure": 3.38}, "valence_band_from_the_vacuum_eV": {"HSE06": -7.44, "screened hybrid": -8.03, "r²SCAN+rVV10": -7.11, "rev-vdW-DF2": -6.95, "r²SCAN+rVV10 with spin–orbit coupling": -7.11}, "static_screening_length_in_r²SCAN+rVV10_Å": 46.2, "carriers_trapped_by_the_perfect_sheet": {"about": "In the same cells and methods, the sheet with no defect was searched for a pair of holes or of electrons that traps itself, from joined atoms and broken bonds, and in HSE06 for a single carrier, from a few distortions. A positive depth means that they are lower trapped than in the band, and a negative one that the state is metastable. No barrier to trapping was calculated, and none of this was checked against a measurement.", "states": [{"carriers": "two holes", "structure_in_HSE06": "Of the host's atoms, these have drawn together: S–S from 3.66 to 2.11 Å. Of the host's atoms, these have drawn apart: S–Sn from 2.56 to 3.73 Å and S–Sn from 2.56 to 3.74 Å. The sheet bends by 0.2 Å across the cell.", "transition": "(+2/0)", "above_the_valence_band_eV": {"HSE06": 0.08, "screened hybrid": 0.51, "r²SCAN+rVV10": -0.37}}]}, "formation_energy_eV_per_formula_unit": {"HSE06": -1.36, "r²SCAN+rVV10": -1.38, "rev-vdW-DF2": -1.11}}, "formation_energy_when_neutral_eV": {"from fcc Pd and α-Sn": {"HSE06": 0.54, "r²SCAN+rVV10": 0.68, "rev-vdW-DF2": 0.39, "r²SCAN+rVV10 in the large cell": 0.71}, "on the two limits": "They are lower bounds, since a guest's own compounds with the host's elements may form first, which can raise them by several eV.", "Sn-rich, with Pd from fcc Pd": {"HSE06": 0.54, "r²SCAN+rVV10": 0.68, "rev-vdW-DF2": 0.39}, "S-rich, with Pd from fcc Pd": {"HSE06": -0.82, "r²SCAN+rVV10": -0.7, "rev-vdW-DF2": -0.72}}, "charge_with_the_Fermi_level_at_mid_gap": {"HSE06": "0", "screened hybrid": "0", "r²SCAN+rVV10": "0", "rev-vdW-DF2": "0"}, "charges_stable_within_the_gap": {"HSE06": [2, 0, -1], "screened hybrid": [2, 0, -1]}, "charge_transition_levels": [{"transition": "(+2/+1)", "caution": "Some of these results are doubtful; see the notes after them.", "from_the_vacuum_eV": {"HSE06": -6.91, "screened hybrid": -6.97, "r²SCAN+rVV10": -6.77, "rev-vdW-DF2": -6.74, "r²SCAN+rVV10 with spin–orbit coupling": -6.77, "r²SCAN+rVV10 in the large cell": -6.78}, "above_the_valence_band_eV": {"HSE06": 0.53, "screened hybrid": 1.06, "r²SCAN+rVV10": 0.34, "rev-vdW-DF2": 0.21, "r²SCAN+rVV10 with spin–orbit coupling": 0.34, "r²SCAN+rVV10 in the large cell": 0.33}, "below_the_conduction_band_eV": {"HSE06": 1.99, "screened hybrid": 2.53, "r²SCAN+rVV10": 1.61, "rev-vdW-DF2": 1.28, "r²SCAN+rVV10 with spin–orbit coupling": 1.61, "r²SCAN+rVV10 in the large cell": 1.62}, "notes_on_the_results": {"caution": ["At the charge +1 the carrier is lower when spread over the cell in r²SCAN+rVV10, where a higher state that holds it is counted. In HSE06 the charge +1 is never the lowest (negative U)."]}}, {"transition": "(+1/0)", "caution": "Some of these results are doubtful; see the notes after them.", "from_the_vacuum_eV": {"HSE06": -7.56, "screened hybrid": -7.81, "r²SCAN+rVV10": -7.99, "rev-vdW-DF2": -7.81, "r²SCAN+rVV10 with spin–orbit coupling": -7.99, "r²SCAN+rVV10 in the large cell": -8.0}, "above_the_valence_band_eV": {"HSE06": -0.12, "screened hybrid": 0.21, "r²SCAN+rVV10": -0.88, "rev-vdW-DF2": -0.87, "r²SCAN+rVV10 with spin–orbit coupling": -0.88, "r²SCAN+rVV10 in the large cell": -0.89}, "below_the_conduction_band_eV": {"HSE06": 2.65, "screened hybrid": 3.37, "r²SCAN+rVV10": 2.83, "rev-vdW-DF2": 2.35, "r²SCAN+rVV10 with spin–orbit coupling": 2.83, "r²SCAN+rVV10 in the large cell": 2.84}, "notes_on_the_results": {"caution": ["In HSE06 and the screened hybrid the perfect sheet's own level for trapped holes is deeper than this one or within 0.2 eV of it, so in this step the defect holds them little better, if at all. At the charge +1 the carrier is lower when spread over the cell in r²SCAN+rVV10, where a higher state that holds it is counted. In HSE06 the charge +1 is never the lowest (negative U)."]}}, {"transition": "(0/-1)", "from_the_vacuum_eV": {"HSE06": -5.08, "screened hybrid": -5.16, "r²SCAN+rVV10": -5.0, "r²SCAN+rVV10 with spin–orbit coupling": -4.99, "r²SCAN+rVV10 in the large cell": -5.0}, "above_the_valence_band_eV": {"HSE06": 2.36, "screened hybrid": 2.87, "r²SCAN+rVV10": 2.12, "r²SCAN+rVV10 with spin–orbit coupling": 2.12, "r²SCAN+rVV10 in the large cell": 2.12}, "below_the_conduction_band_eV": {"HSE06": 0.16, "screened hybrid": 0.71, "r²SCAN+rVV10": -0.16, "r²SCAN+rVV10 with spin–orbit coupling": -0.16, "r²SCAN+rVV10 in the large cell": -0.16}}, {"transition": "(-1/-2)", "caution": "Some of these results are doubtful; see the notes after them.", "from_the_vacuum_eV": {"HSE06": -4.33, "screened hybrid": -4.29, "r²SCAN+rVV10": -4.14, "r²SCAN+rVV10 with spin–orbit coupling": -4.14, "r²SCAN+rVV10 in the large cell": -4.14}, "above_the_valence_band_eV": {"HSE06": 3.12, "screened hybrid": 3.74, "r²SCAN+rVV10": 2.97, "r²SCAN+rVV10 with spin–orbit coupling": 2.98, "r²SCAN+rVV10 in the large cell": 2.97}, "below_the_conduction_band_eV": {"HSE06": -0.59, "screened hybrid": -0.15, "r²SCAN+rVV10": -1.02, "r²SCAN+rVV10 with spin–orbit coupling": -1.02, "r²SCAN+rVV10 in the large cell": -1.02}, "notes_on_the_results": {"caution": ["At the charge -2 the carrier is lower when spread over the cell in r²SCAN+rVV10, where a higher state that holds it is counted."]}}, {"transition": "(+2/0)", "from_the_vacuum_eV": {"HSE06": -7.24, "screened hybrid": -7.39, "r²SCAN+rVV10": -7.38, "rev-vdW-DF2": -7.28, "r²SCAN+rVV10 with spin–orbit coupling": -7.38, "r²SCAN+rVV10 in the large cell": -7.39}, "above_the_valence_band_eV": {"HSE06": 0.2, "screened hybrid": 0.63, "r²SCAN+rVV10": -0.27, "rev-vdW-DF2": -0.33, "r²SCAN+rVV10 with spin–orbit coupling": -0.27, "r²SCAN+rVV10 in the large cell": -0.28}, "below_the_conduction_band_eV": {"HSE06": 2.32, "screened hybrid": 2.95, "r²SCAN+rVV10": 2.22, "rev-vdW-DF2": 1.81, "r²SCAN+rVV10 with spin–orbit coupling": 2.22, "r²SCAN+rVV10 in the large cell": 2.23}, "notes_on_the_results": {"caution": ["In HSE06 and the screened hybrid the perfect sheet's own level for trapped holes is deeper than this one or within 0.2 eV of it, so in this step the defect holds them little better, if at all."]}}], "agreement_of_the_methods": "HSE06, r²SCAN+rVV10 and rev-vdW-DF2 agree on the sign of the formation energy from the elements, and span 0.29 eV, or 43% of the largest. HSE06, screened hybrid, r²SCAN+rVV10 and rev-vdW-DF2 agree on its charge at mid-gap. From the vacuum, the 4 functionals' (+2/+1) levels span 0.23 eV, or 9% of HSE06's gap. From the vacuum, the 4 functionals' (+1/0) levels span 0.43 eV, or 17% of HSE06's gap. From the vacuum, the 3 functionals' (0/-1) levels span 0.16 eV, or 6% of HSE06's gap. From the vacuum, the 3 functionals' (-1/-2) levels span 0.19 eV, or 8% of HSE06's gap. From the vacuum, the 4 functionals' (+2/0) levels span 0.15 eV, or 6% of HSE06's gap.", "states": [{"charge": 2, "method": "HSE06", "net_spin_μB": 0, "structure": "One Pd lies on a site of Sn, with 6 S at 2.37 (×3), 2.38 (×2) and 2.42 Å. Of the host's atoms, these have drawn together: S–S from 3.66 to 2.01 Å. Of the host's atoms, these have drawn apart: S–Sn from 2.56 to 3.74 Å (×2).", "Bader_charges_e": ["Pd +0.53"], "one_electron_levels_in_the_gap_eV": {"HSE06": ["2.07: empty, 72% on S, 22% on Pd, 6% on Sn", "2.23: empty, 65% on S, 30% on Pd, 6% on Sn"], "r²SCAN+rVV10 with spin–orbit coupling": ["1.38 (×2): empty", "1.57 (×2): empty"]}, "charge_correction_eV": 2.4, "nearest_atoms": ["Pd 0.00 0.00 -0.03", "S -1.73 1.00 -1.30", "S 0.54 -1.47 -1.81", "S 1.55 0.27 -1.81", "S 1.78 -1.03 1.25", "S -1.64 -1.02 1.36", "S 0.06 1.93 1.36", "Sn -1.83 3.16 0.07", "Sn -3.65 0.00 0.07", "Sn 2.02 -3.19 -0.07", "Sn 3.77 -0.15 -0.07", "Sn -2.01 -3.26 0.27", "Sn 1.82 3.37 0.27"], "next_states_found": [{"higher_by_eV": {"HSE06": 0.7}, "net_spin_μB": 0, "structure": "One S lies 0.67 Å beyond the sheet's outer plane of atoms, with 1 S at 2.03 Å and 1 Sn at 2.46 Å. One Pd lies 0.05 Å along the normal and 0.13 Å sideways from a site of Sn, with 5 S at 2.28, 2.32 (×2) and 2.38 (×2) Å. A site of S is empty, and around it Sn–Sn is 3.99 Å, against 3.66 Å in the perfect sheet. Those two sites are 2.56 Å apart. Of the host's atoms, these have drawn apart: S–Sn from 2.56 to 3.29 Å. The sheet bends by 0.1 Å across the cell."}]}, {"charge": 1, "method": "HSE06", "net_spin_μB": 1, "structure": "One S lies 0.65 Å beyond the sheet's outer plane of atoms, with 1 S at 2.03 Å and 1 Sn at 2.46 Å. One Pd lies 0.09 Å sideways from a site of Sn, with 5 S at 2.35 (×3), 2.38 and 2.52 Å. A site of S is empty, and around it Sn–Sn is 3.98 Å, against 3.66 Å in the perfect sheet. Those two sites are 2.57 Å apart. Of the host's atoms, these have drawn apart: S–Sn from 2.56 to 3.31 Å. The sheet bends by 0.2 Å across the cell.", "largest_moments_μB": ["S 0.44", "Pd 0.35", "S 0.07", "S 0.06"], "Bader_charges_e": ["S -0.33", "Pd +0.46"], "one_electron_levels_in_the_gap_eV": {"HSE06": ["0.22: up, filled, 92% on S, 8% on Sn", "0.29: up, filled, 73% on S, 24% on Pd", "0.22: down, filled, 92% on S, 8% on Sn", "2.00: down, empty, 63% on S, 32% on Pd, 5% on Sn"], "r²SCAN+rVV10 with spin–orbit coupling": ["0.22 (×2): filled", "0.43: filled", "1.36: empty"]}, "charge_correction_eV": 0.61, "nearest_atoms": ["S -0.74 -1.83 -2.19", "Pd 0.36 2.01 0.01", "S -1.24 -3.77 -1.85", "S 2.03 0.87 1.26", "S -1.32 0.98 1.31", "S 2.04 2.93 -1.35", "S -1.33 2.97 -1.32", "Sn -1.57 -1.04 -0.02", "S 0.38 4.08 1.47", "Sn 2.39 -1.36 0.18", "S -3.42 -0.01 -1.50", "S 0.31 -2.28 1.24", "S 2.32 -3.34 -1.42", "Sn 2.19 5.11 0.00", "Sn 3.98 1.93 -0.04", "Sn -1.44 5.14 0.04", "S 3.99 -0.26 -1.44", "Sn 0.47 -4.50 -0.08", "Sn -3.33 2.04 0.00"], "next_states_found": [{"higher_by_eV": {"HSE06": 0.09}, "net_spin_μB": 1, "structure": "One Pd lies 0.06 Å sideways from a site of Sn, with 6 S at 2.34, 2.38 (×2), 2.41, 2.59 and 2.66 Å. Of the host's atoms, these have drawn together: S–S from 3.66 to 2.04 Å. Of the host's atoms, these have drawn apart: S–Sn from 2.56 to 3.76 Å and S–Sn from 2.56 to 3.84 Å. The sheet bends by 0.2 Å across the cell."}]}, {"charge": 0, "method": "HSE06", "net_spin_μB": 0, "structure": "One Pd lies on a site of Sn, with 6 S at 2.39 Å.", "Bader_charges_e": ["Pd +0.58"], "one_electron_levels_in_the_gap_eV": {"HSE06": [], "r²SCAN+rVV10 with spin–orbit coupling": []}, "nearest_atoms": ["Pd 0.00 0.00 0.00", "S 0.00 1.97 1.36", "S 1.70 -0.98 1.36", "S -1.70 -0.98 1.36", "S 0.00 -1.97 -1.36", "S 1.71 0.98 -1.36", "S -1.71 0.99 -1.36", "Sn -1.82 3.15 0.00", "Sn 1.82 3.15 0.00", "Sn -1.82 -3.15 0.00", "Sn -3.64 0.00 0.00", "Sn 1.82 -3.15 0.00", "Sn 3.64 0.00 0.00"]}, {"charge": -1, "method": "HSE06", "net_spin_μB": 1, "structure": "One Pd lies on a site of Sn, with 6 S at 2.40 (×4) and 2.65 (×2) Å.", "largest_moments_μB": ["Pd 0.42", "S 0.21", "S 0.21"], "Bader_charges_e": ["Pd +0.56"], "one_electron_levels_in_the_gap_eV": {"HSE06": ["1.37: up, filled, 71% on S, 26% on Pd", "0.09: down, filled, 93% on S, 5% on Sn", "0.30: down, filled, 92% on S, 5% on Sn"], "r²SCAN+rVV10 with spin–orbit coupling": ["0.01 (×2): filled", "0.08 (×4): filled", "0.12: filled", "0.25: filled", "1.55: filled"]}, "charge_correction_eV": 0.61, "nearest_atoms": ["Pd 0.00 0.00 0.00", "S -0.04 1.99 1.33", "S -1.75 -0.96 1.33", "S 0.04 -1.99 -1.33", "S 1.75 0.96 -1.33", "S 1.87 -1.08 1.53", "S -1.87 1.08 -1.54", "Sn 1.80 3.11 0.00", "Sn -1.80 -3.11 0.00", "Sn -1.83 3.12 -0.09", "Sn -3.61 0.03 -0.09", "Sn 1.83 -3.12 0.09", "Sn 3.61 -0.02 0.09"]}, {"charge": -2, "method": "HSE06", "net_spin_μB": 0, "structure": "One Pd lies on a site of Sn, with 4 S at 2.36 Å. From it, that site's other neighbours are 2 S at 3.12 Å. The sheet bends by 0.3 Å across the cell.", "Bader_charges_e": ["Pd +0.42"], "one_electron_levels_in_the_gap_eV": {"HSE06": ["0.07: filled, 83% on S, 10% on Pd, 8% on Sn", "0.10: filled, 90% on S, 8% on Sn", "0.15 (×2): filled, 92% on S, 8% on Sn", "0.21: filled, 93% on S, 6% on Sn", "0.26: filled, 73% on S, 21% on Pd, 7% on Sn", "0.29: filled, 75% on S, 18% on Pd, 7% on Sn", "0.48: filled, 93% on S, 5% on Sn", "1.41: filled, 65% on S, 31% on Pd"], "r²SCAN+rVV10 with spin–orbit coupling": ["0.10 (×2): filled", "0.15 (×6): filled", "0.20 (×2): filled", "0.38 (×2): filled", "0.45 (×2): filled", "0.56 (×2): filled", "1.71 (×2): filled"]}, "charge_correction_eV": 2.43, "nearest_atoms": ["Pd 0.00 0.00 0.00", "S -0.13 2.01 1.23", "S 0.13 -2.01 -1.24", "S 1.80 0.89 -1.24", "S -1.80 -0.89 1.24", "S 2.16 -1.25 1.88", "S -2.16 1.25 -1.88", "Sn 1.78 3.08 0.00", "Sn -1.78 -3.08 0.00", "Sn -1.85 3.09 -0.29", "Sn 1.85 -3.09 0.28", "Sn 3.60 -0.06 0.28", "Sn -3.60 0.06 -0.28"]}], "lowest_neutral_shapes_of_the_search": [{"method": "r²SCAN+rVV10, roughly, in the small cell", "above_the_lowest_eV": 0.0, "net_spin_μB": 0, "structure": "One Pd lies on a site of Sn, with 6 S at 2.41 Å."}, {"method": "r²SCAN+rVV10, roughly, in the small cell", "above_the_lowest_eV": 1.81, "net_spin_μB": 0, "structure": "One S lies 0.64 Å beyond the sheet's outer plane of atoms, with 1 S at 2.05 Å and 1 Sn at 2.47 Å. One Pd lies 0.06 Å along the normal from a site of Sn, with 4 S at 2.34 (×2) and 2.37 (×2) Å. From it, that site's other neighbours are 1 S at 2.99 Å. A site of S is empty, and around it Sn–Sn is 3.91 Å, against 3.66 Å in the perfect sheet. Those two sites are 2.57 Å apart. Of the host's atoms, these have drawn apart: S–Sn from 2.57 to 3.28 Å."}, {"method": "r²SCAN+rVV10, roughly, in the small cell", "above_the_lowest_eV": 2.19, "net_spin_μB": 0, "structure": "One S lies 0.74 Å outwards and 0.86 Å sideways from a site of S, with 1 S at 2.07 Å and 1 Sn at 2.58 Å. From it, that site's other neighbours are 1 Sn at 3.97 Å. One S lies 0.27 Å outwards and 1.08 Å sideways from a site of S, with 1 S at 2.07 Å, 1 Pd at 2.31 Å and 1 Sn at 2.75 Å. From it, that site's other neighbours are 1 Sn at 3.98 Å. One Pd lies 0.10 Å sideways from a site of Sn, with 4 S at 2.31, 2.37 (×2) and 2.38 Å. From it, that site's other neighbours are 1 S at 2.94 Å. The sheet bends by 0.2 Å across the cell."}], "run_times": ["r²SCAN+rVV10 single point in our DFT code (36 atoms): 12 s on 4 vCPUs (AMD EPYC).", "r²SCAN+rVV10 rough relaxations of the search, up to eight in turn, in our DFT code, 17 runs (36 atoms): 26 to 927 s each on 4 vCPUs (AMD EPYC 9755).", "relaxations with a learned potential, and not DFT (36 atoms): 4 s on one shared H100.", "r²SCAN+rVV10 single point in our DFT code, 7 runs (108 atoms): 27 to 160 s each on 16 vCPUs (AMD EPYC, AMD EPYC 9755, Intel Xeon 6975P-C).", "r²SCAN+rVV10 relaxation in our DFT code, 7 runs (108 atoms): 73 to 306 s each on 16 vCPUs (AMD EPYC 9755).", "HSE06 single point in our DFT code (108 atoms): 14 s on one H100.", "HSE06 relaxation in our DFT code, 14 runs (108 atoms): 13 to 24 s each on one H100.", "HSE06 search for a lower electronic state in our DFT code, 6 runs (108 atoms): 27 to 34 s each on one H100.", "r²SCAN+rVV10 search for a lower electronic state in our DFT code, 5 runs (108 atoms): 268 to 508 s each on 16 vCPUs (AMD EPYC 9755).", "screened hybrid single point in our DFT code (108 atoms): 26 s on one H200.", "screened hybrid single point with a search for a lower electronic state in our DFT code, 5 runs (108 atoms): 36 to 97 s each on one H100.", "rev-vdW-DF2 single point in our DFT code (108 atoms): 23 s on 16 vCPUs (AMD EPYC).", "rev-vdW-DF2 relaxation with a search for a lower electronic state in our DFT code, 5 runs (108 atoms): 144 to 615 s each on 16 vCPUs (AMD EPYC 9755).", "r²SCAN+rVV10 spin–orbit single point in our DFT code (108 atoms): 13 s on one H200.", "r²SCAN+rVV10 spin–orbit single point with a search for a lower electronic state in our DFT code, 5 runs (108 atoms): 15 to 25 s each on one H100.", "r²SCAN+rVV10 single point in our DFT code (192 atoms): 11 s on one H200.", "r²SCAN+rVV10 relaxation in our DFT code, 5 runs (192 atoms): 15 to 28 s each on one H100."]}